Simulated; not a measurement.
{"formula": "HfB2O5", "space_group": "P2_1/c", "property": "relaxed structure and ground state", "method": {"name": "rVV10", "program": "VASP 6.6.1", "in_general": "The crystal is relaxed with density functional theory in VASP, a plane-wave PAW code, using rVV10, a nonlocal van der Waals functional, with spin. DFT starts from a learned potential's guess (PET-MAD or PET-OMat) where that lies near the starting structure, and from the starting structure too where the guess goes far. A few collinear magnetic orders are tried wherever a moment survives, and the relaxation keeps the starting symmetry unless such an order lowers it. All this is at 0 K, for perfectly ordered crystals, without zero-point energy, spin–orbit coupling or a Hubbard U. VASP gives the energies, forces and stresses, and our own optimiser moves the atoms and the cell, with the stress corrected for the finite cutoff."}, "structure": {"cell": {"a": 4.428, "b": 6.981, "c": 9.061, "beta": 90.82}, "sites": [["Hf", "4e", 0.002, 0.1131, 0.1708], ["B", "4e", 0.4651, 0.0862, 0.6654], ["B", "4e", 0.4729, 0.7294, 0.5766], ["O", "4e", 0.2138, 0.5895, 0.8214], ["O", "4e", 0.2326, 0.5972, 0.5322], ["O", "4e", 0.3041, 0.1557, 0.8075], ["O", "4e", 0.3289, 0.6049, 0.1503], ["O", "4e", 0.3467, 0.2208, 0.5539]], "relaxed_in": "rVV10", "starting_structure": "a calculated one from the Materials Project", "before_relaxation": {"space_group": "P2_1/c", "cell": {"a": 4.373, "b": 6.889, "c": 8.959, "beta": 90.62}, "sites": [["Hf", "4e", 0.0008, 0.1119, 0.1705], ["B", "4e", 0.464, 0.0869, 0.6668], ["B", "4e", 0.4731, 0.7287, 0.5762], ["O", "4e", 0.2123, 0.5904, 0.8201], ["O", "4e", 0.2306, 0.5965, 0.5317], ["O", "4e", 0.3034, 0.155, 0.8086], ["O", "4e", 0.329, 0.6052, 0.1508], ["O", "4e", 0.3464, 0.2224, 0.5553]]}}, "values": {"volume_Å3_per_atom": 8.75, "density_g_per_cm3": 6.64, "formation_energy_eV_per_atom": -2.951, "band_gap_eV": 4.27, "least_direct_gap_eV": 4.4, "magnetic_order": "none"}, "notes_on_the_results": {"notes": ["Relaxed HfB₂O₅: space group P2_1/c, 32 atoms in the primitive cell, 8.75 Å³ per atom, 6.64 g/cm³", "Neighbours: Hf has 8 O at 2.10 to 2.42 Å. B1 and B2 have 4 O at 1.43 to 1.56 Å. O1 and O2 have 1 B at 1.43 to 1.46 Å and 2 Hf at 2.10 to 2.29 Å. O3 has 2 B at 1.52 and 1.56 Å (112° apart) and 2 Hf at 2.33 and 2.42 Å. O4 and O5 have 2 B at 1.47 to 1.48 Å (121 to 125° apart) and 1 Hf at 2.20 Å. The shortest Hf–Hf distance is 3.48 Å.", "Formation energy: −2.951 eV per atom, from hcp Hf (space group P6_3/mmc), α-rhombohedral B (space group R-3m) and O₂ molecules.", "Magnetism: no moments survive from a start with parallel spins.", "Band gap (rVV10): 4.27 eV, indirect, from the zone-boundary point k = (0.5, 0, 0) to Γ. The least direct gap is 4.40 eV, at Γ. Here k is in the reciprocal axes of the conventional cell."]}, "run_times": {"this_calculation": ["The learned potential PET-MAD, first guess at the structure, which DFT may not use (32 atoms): 17 s on 4 vCPUs (Intel Xeon).", "VASP, rVV10 single point, 2 runs (32 atoms): 1.9 min (16 k-points, spin-polarised, light settings) and 2.6 min (72 k-points) on 32 vCPUs (AMD EPYC).", "The learned potential PET-OMat, finite-difference Hessian to precondition DFT's relaxation (32 atoms): 12 s on 4 vCPUs (Intel Xeon).", "VASP, rVV10 relaxation (32 atoms, 16 k-points, 4 steps): 3.6 min on 32 vCPUs (AMD EPYC).", "VASP, rVV10 single point with band energies (32 atoms, 36 k-points, bands at 120 k-points): 7.0 min on 32 vCPUs (AMD EPYC).", "Together these used 8.1 vCPU-hours."]}}